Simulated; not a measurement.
{"formula": "RhPt8Al2", "space_group": "C2/m", "property": "relaxed structure and formation energy", "method": {"name": "r²SCAN", "program": "our DFT code", "known_error": "On alloys and other crystals with few anions or none in our tests, it missed measured formation enthalpies by 0.05 eV per atom and volumes by 1.5% on average. Its competing phases and elements may have used any of our builds. Put on one zero, their energies agreed within 0.13 meV per atom in nine of ten, but about one magnetic run in fifty ended in another state."}, "notes": ["A learned potential took the relaxation's first steps, and DFT finished it. No distortion of lower symmetry was looked for, except any that an order of spins or orbitals brings, so the crystal may be unstable against one.", "The values with spin–orbit coupling rest on a further run, with no atom moved. All the others leave it out. In our tests on six compounds, our DFT code and VASP differed by 0.01 eV per atom on average in the coupling's effect on the formation energy.", "The hull is built from a list of measured and predicted phases of these elements, in the same method. Most of those were relaxed by a learned potential and then loosely by DFT, which in a few left the potential's cell as it was.", "In our tests the cohesive energies of 22 transition metals missed by 0.4 eV per atom on average, and a compound carries its elements' errors in proportion.", "The states at the Fermi level are averaged over about 0.1 eV.", "A label such as Pt1 counts that element's sites, in the structure's order.", "The formation energy is relative to fcc Rh, fcc Pt and fcc Al.", "Our list of phases has no other structure of this formula, so none was compared."], "values": {"formation_energy_eV_per_atom": -0.485, "energy_above_hull_meV_per_atom": 58, "cohesive_energy_eV_per_atom": 5.76, "band_gap_eV": 0.0, "states_at_fermi_level_per_eV_per_atom": 0.86, "unenhanced_sommerfeld_coefficient_mJ_per_K2_per_mol_of_atoms": 2.02, "density_g_per_cm3": 17.5, "volume_Å3_per_atom": 14.81, "magnetic_order": "none", "formation_energy_with_spin_orbit_eV_per_atom": -0.464, "band_gap_with_spin_orbit_eV": 0.0, "states_at_fermi_level_with_spin_orbit_per_eV_per_atom": 0.85, "dimensions_of_bonding": 3, "is_polar": false, "nearest_neighbours_Å": {"Pt–Al": 2.59, "Rh–Pt": 2.67}, "neighbours": {"Rh": "12 Pt (2 at 2.67, 6 at 2.79 and 4 at 2.89 Å) [cuboctahedron]", "Pt1": "3 Al (2 at 2.64 and 1 at 2.79 Å), 8 Pt at 2.71 to 2.96 Å and 1 Rh at 2.79 Å [cuboctahedron]", "Pt2": "3 Al (1 at 2.59 and 2 at 2.78 Å), 1 Rh at 2.67 Å and 8 Pt at 2.71 to 2.78 Å [cuboctahedron]", "Pt3": "3 Al (1 at 2.61 and 2 at 2.62 Å), 7 Pt at 2.71 to 2.93 Å and 2 Rh at 2.89 Å [cuboctahedron]", "Pt4": "1 Al at 2.63 Å, 9 Pt at 2.71 to 2.93 Å and 2 Rh at 2.79 Å [cuboctahedron]", "Al": "10 Pt at 2.59 to 2.79 Å and 2 Al at 3.00 Å [cuboctahedron]"}, "shortest_distances_of_other_pairs_Å": {"Rh–Al": 3.84, "Rh–Rh": 3.93}, "lowest_mixture_of_other_formulas": [{"formula": "Pt3Al", "space_group": "P4/mbm", "share_of_atoms": 0.727, "formation_energy_eV_per_atom": -0.736, "structure_is_from": "the Materials Project"}, {"formula": "RhPt2", "space_group": "Immm", "share_of_atoms": 0.273, "formation_energy_eV_per_atom": -0.028, "structure_is_from": "Alexandria"}], "energy_above_that_mixture_meV_per_atom": 58}, "structure": {"cell": {"a": 13.954, "b": 3.929, "c": 6.234, "beta": 107.51}, "sites": [["Rh", "2a", 0, 0, 0], ["Pt", "4i", 0.0995, 0, 0.4602], ["Pt", "4i", 0.1782, 0, 0.9241], ["Pt", "4i", 0.35, 0, 0.7852], ["Pt", "4i", 0.4537, 0, 0.2698], ["Al", "4i", 0.2783, 0, 0.3477]], "relaxed_in": "r²SCAN", "before_relaxation": {"source": "a calculated one from the Alexandria database", "space_group": "C2/m", "cell": {"a": 14.067, "b": 3.959, "c": 6.29, "beta": 107.66}, "sites": [["Rh", "2a", 0, 0, 0], ["Pt", "4i", 0.0997, 0, 0.4605], ["Pt", "4i", 0.1787, 0, 0.9233], ["Pt", "4i", 0.3502, 0, 0.7859], ["Pt", "4i", 0.4541, 0, 0.2695], ["Al", "4i", 0.2784, 0, 0.3473]]}}, "notes_on_the_results": {"notes": ["No lower state came from starting with parallel or opposed spins."]}, "run_times": {"relaxation_and_ground_state": ["The learned potential PET-MAD, first guess at the structure, which DFT may not use (11 atoms): 11 s on 4 vCPUs (AMD EPYC).", "Our DFT code, r²SCAN single point, 5 runs (11 atoms): from 18 s (72 k-points, spin-polarised) to 24 s (288 k-points, light settings) on 4 vCPUs (Intel Xeon), summing to 1.7 min.", "Our DFT code, r²SCAN single point, 16 runs: from 7 s (11 atoms, 200 k-points, spin-polarised, light settings) to 29 s (22 atoms, 144 k-points, spin-polarised, light settings) on 16 vCPUs, summing to 3.2 min.", "Our DFT code, r²SCAN relaxation (11 atoms, 240 k-points, 5 steps): 8 s on 16 vCPUs (AMD EPYC).", "Our DFT code, r²SCAN single point with band energies (11 atoms, 336 k-points, bands at 404 k-points): 11 s on 16 vCPUs (AMD EPYC).", "Our DFT code, r²SCAN single point with density of states (11 atoms, 135 k-points, 1,080-point k-mesh for the density of states): 7 s on 16 vCPUs (AMD EPYC).", "Our DFT code, r²SCAN+SOC single point with density of states (11 atoms, 135 k-points, 1,080-point k-mesh for the density of states): 33 s on 16 vCPUs (AMD EPYC).", "Together these used 74 vCPU-minutes."]}}